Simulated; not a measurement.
{"formula": "Ta3SeBr4Cl3", "space_group": "P3m1", "property": "electric field gradients and quadrupole couplings", "method": {"name": "r²SCAN+rVV10", "program": "dft", "known_error": "In our tests on 74 crystals, 83 quadrupole couplings of various elements lay typically 10% from the measured ones, and within 25% four times in five, though small ones can be far off."}, "notes": ["The gradients are for atoms at rest. Vzz is the tensor's principal value of largest size. A coupling is the size of eQVzz/h, for the isotope's tabulated quadrupole moment Q (Stone, IAEA, INDC(NDS)-0833, 2021). A site's number counts its element's sites in the structure's order.", "Spin–orbit coupling is left out, which can move the gradients at and beside Ta. In our tests it moved some heavy elements' by next to nothing, and Bi's in Bi₂Se₃ by over half."], "caution": "Some of these results are doubtful; see the notes after them.", "values": {"sites": {"Ta": {"Vzz_1e21_V_per_m2": -17.8, "asymmetry": 0.15, "isotope": "181Ta", "quadrupole_coupling_size_MHz": 1363, "highest_NQR_line_MHz": 291}, "Se": {"Vzz_1e21_V_per_m2": 0.62, "asymmetry": 0.0}, "Br1": {"Vzz_1e21_V_per_m2": -7.93, "asymmetry": 0.0, "isotope": "79Br", "quadrupole_coupling_size_MHz": 59.2, "highest_NQR_line_MHz": 29.6}, "Br2": {"Vzz_1e21_V_per_m2": -18.8, "asymmetry": 0.94, "isotope": "79Br", "quadrupole_coupling_size_MHz": 141, "highest_NQR_line_MHz": 79.9}, "Cl": {"Vzz_1e21_V_per_m2": -6.14, "asymmetry": 0.3, "Vzz_axis": "at 89° to its shortest bond (to Ta)", "isotope": "35Cl", "quadrupole_coupling_size_MHz": 12.1, "highest_NQR_line_MHz": 6.16}}}, "structure": {"cell": {"a": 7.012, "c": 6.322}, "sites": [["Ta", "3d", 0.1346, 0.8654, 0], ["Se", "1a", 0, 0, 0.3021], ["Br", "1b", "1/3", "2/3", 0.7701], ["Br", "3d", 0.502, 0.498, 0.225], ["Cl", "3d", 0.8349, 0.1651, 0.754]], "relaxed_in": "r²SCAN+rVV10", "starting_structure": "a calculated one, made by putting other elements into a structure from the Materials Project or the Crystallography Open Database and relaxing it with the learned potential PET-OMat"}, "ground_state": {"method": "r²SCAN+rVV10", "program": "dft", "energy_above_hull_meV_per_atom": 0, "magnetic_order": "none"}, "notes_on_the_results": {"notes": ["By Löwdin's projections, Cl's p orbital along the axis of Vzz holds 1.82 electrons, and the two across it 1.72 each on average. These counts move charge from anions to cations, so they compare only between sites with like neighbours, and to about 0.03 electron. In our tests an imbalance of under 0.2 electron followed the gradient poorly.", "Where the asymmetry is near 1, Vzz's sign and axis say little.", "The remaining notes are on the crystal's structure and ground state.", "At its size, the gap in r²SCAN+rVV10 is typically 20 to 40% too narrow, by our tests, and can be under half the real one."]}, "run_times": {"this_property": ["r²SCAN+rVV10 single point with electric field gradients (11 atoms, 162 k-points): 33 s on 4 vCPUs (Intel Xeon).", "r²SCAN+rVV10 single point (11 atoms, 162 k-points): 44 s on 4 vCPUs (Intel Xeon).", "Together these used 5.1 vCPU-minutes."]}}